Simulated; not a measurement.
{"formula": "CsNa3Hg4F12", "space_group": "Im-3", "property": "refractive index and optical absorption", "method": {"name": "r²SCAN by independent particles, moved to HSE06's gap, without excitons, local fields, phonons or spin–orbit coupling", "program": "dft", "known_error": "In our tests on 54 crystals with direct gaps over 1.2 eV, it missed the refractive index measured below the gap by 3% on average, while Abbe numbers were about a quarter too high, and absorption near the edge was often only half the measured."}, "notes": ["If p, d or f levels of Hg form a band edge, spin–orbit coupling mixes them, which can brighten a weak or forbidden transition, though not one that parity forbids.", "The onsets share the error of HSE06's gap. In our tests on 150 semiconductors to which it gave 1 to 4 eV, HSE06 missed the measured gap by 0.3 eV on average, and was up to about 1 eV too narrow in ionic ones.", "The remaining notes are on the crystal's structure and ground state.", "The gap of a halide in r²SCAN is typically 25 to 35% too narrow, by our tests.", "With spin–orbit coupling a gap in r²SCAN is usually too narrow, so it needn't be nearer the real one than the gap without."], "caution": "Some of these results are doubtful; see the notes after them.", "structure": {"cell": {"a": 8.639}, "sites": [["Cs", "2a", 0, 0, 0], ["Na", "6b", 0, 0.5, 0.5], ["Hg", "8c", 0.25, 0.25, 0.25], ["F", "24g", 0, 0.1829, 0.314]], "relaxed_in": "r²SCAN", "starting_structure": "a calculated one from the Alexandria database"}, "values": {"refractive_index_at_long_wavelengths": 1.62, "electronic_permittivity": 2.63, "refractive_index_at_589_nm": 1.65, "abbe_number": 32, "onset_of_direct_absorption_at_1_per_μm_eV": 4.81, "onset_above_band_gap_eV": 1.88, "onset_of_direct_absorption_at_10_per_μm_eV": 5.11, "direct_absorption_at_589_nm_per_μm": 0, "efficiency_of_an_ideal_solar_cell_0.5_μm_thick_by_direct_absorption_percent": 0.1}, "ground_state": {"method": "r²SCAN", "program": "dft", "energy_above_hull_meV_per_atom": 38, "magnetic_order": "none"}, "notes_on_the_results": {"notes": ["Every transition is moved up by 1.24 eV, which makes the least direct gap 2.96 eV, as in HSE06. The band gap in HSE06 is 2.93 eV, and without phonons nothing is absorbed between the two.", "The transition across r²SCAN's least direct gap, at Γ, is forbidden or nearly so: its Kane energy 2|p|²/m is under 0.01 eV. The first transition at that point whose mean Kane energy is 1 eV or more lies 1.92 eV higher.", "Direct absorption that is under 1 per μm, but can still matter in a thick piece, begins at the least direct gap of 2.96 eV.", "Up to 10 eV, the mean ε₂, smoothed by 0.1 eV, has peaks of 2.6 at 6.0 eV and 1.3 at 9.7 eV.", "Sunlight (AM1.5G) offers 2.3 mA/cm² above the band gap of 2.93 eV, of which a film 500 nm thick on a mirror, with no reflection at its front, absorbs 0.0. With only the radiative loss of a perfect absorber with that gap, a film's efficiency would be 0.1%.", "Spin–orbit coupling, which is left out, narrows the least direct gap by 0.15 eV, and may move the onsets by as much."]}, "run_times": {"this_property": ["HSE06 single point with band energies (20 atoms, 3×3×3 k-mesh, bands at 2 k-points): 19 s on 16 vCPUs (Intel Xeon).", "r²SCAN single point with independent-particle optics (20 atoms, 4×4×4 k-mesh, 167 bands, k·p interpolation between the k-points): 89 s on 4 vCPUs (Intel Xeon).", "r²SCAN single point with independent-particle optics (20 atoms, 4×4×4 k-mesh, 1 k-point for the optics, 30 empty bands): 25 s on 4 vCPUs (Intel Xeon).", "Together these used 13 vCPU-minutes."]}}